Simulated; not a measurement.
{"formula": "NaGeTeO5", "space_group": "C2/c", "property": "electric field gradients and quadrupole couplings", "method": {"name": "r²SCAN", "program": "dft", "known_error": "In our tests on 74 crystals, 83 quadrupole couplings of various elements lay typically 10% from the measured ones, and within 25% four times in five, though small ones can be far off."}, "notes": ["The gradients are for atoms at rest. Vzz is the tensor's principal value of largest size. A coupling is the size of eQVzz/h, for the isotope's tabulated quadrupole moment Q (Stone, IAEA, INDC(NDS)-0833, 2021). A site's number counts its element's sites in the structure's order.", "Spin–orbit coupling is left out, which can move the gradients at and beside Te. In our tests it moved some heavy elements' by next to nothing, and Bi's in Bi₂Se₃ by over half."], "caution": "Some of these results are doubtful; see the notes after them.", "values": {"sites": {"Na": {"Vzz_1e21_V_per_m2": 1.47, "asymmetry": 0.25, "Vzz_axis": "at 90° to its shortest bond (to O)", "isotope": "23Na", "quadrupole_coupling_size_MHz": 3.7, "highest_NQR_line_MHz": 1.87}, "Ge": {"Vzz_1e21_V_per_m2": 2.1, "asymmetry": 0.89, "isotope": "73Ge", "quadrupole_coupling_size_MHz": 9.97, "highest_NQR_line_MHz": 1.55}, "Te": {"Vzz_1e21_V_per_m2": 6.81, "asymmetry": 0.8}, "O1": {"Vzz_1e21_V_per_m2": 17.9, "asymmetry": 0.2, "isotope": "17O", "quadrupole_coupling_size_MHz": 11.1, "highest_NQR_line_MHz": 3.29}, "O2": {"Vzz_1e21_V_per_m2": 11.6, "asymmetry": 0.51, "isotope": "17O", "quadrupole_coupling_size_MHz": 7.18, "highest_NQR_line_MHz": 2.06}, "O3": {"Vzz_1e21_V_per_m2": 12.0, "asymmetry": 0.43, "isotope": "17O", "quadrupole_coupling_size_MHz": 7.45, "highest_NQR_line_MHz": 2.16}}}, "structure": {"cell": {"a": 6.891, "b": 9.005, "c": 7.505, "beta": 115.18}, "sites": [["Na", "4e", 0, 0.3307, 0.25], ["Ge", "4e", 0, 0.6833, 0.25], ["Te", "4a", 0, 0, 0], ["O", "4e", 0, 0.0717, 0.25], ["O", "8f", 0.109, 0.2071, 0.62], ["O", "8f", 0.1878, 0.4388, 0.9195]], "relaxed_in": "r²SCAN", "starting_structure": "a calculated one from the Alexandria database"}, "ground_state": {"method": "r²SCAN", "program": "dft", "energy_above_hull_meV_per_atom": 111, "magnetic_order": "none"}, "notes_on_the_results": {"notes": ["At Ge, Te, O1, O2 and O3, a coarser mesh of k-points may change the gradient by up to a quarter, or by 0.04 × 10²¹ V/m² where it is small.", "Where the asymmetry is near 1, Vzz's sign and axis say little.", "The remaining notes are on the crystal's structure and ground state.", "By the formula's charges, its Te has a partly filled s shell, so in the real crystal those ions may split into two valences and open a gap. In our tests BaBiO₃, SrBiO₃ and BiO₂ were metals with one Bi site, but had gaps in lower forms with two."]}, "run_times": {"this_property": ["r²SCAN single point with electric field gradients, 2 runs (16 atoms): 22 s (504 k-points) and 35 s (1,089 k-points) on 16 vCPUs (Intel Xeon)."]}}